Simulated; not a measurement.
{"formula": "Na2CeCu2S4", "space_group": "C2/m", "property": "Bader charges", "method": {"name": "r²SCAN, with Bader's analysis of the density", "program": "our DFT code", "known_error": "In our tests on over 100 crystals, our DFT code's and VASP's mean charges of an element differed by 0.01 e in the median, and by about 0.3 e at most, in perchlorates, where our DFT code's match a calculation with all the electrons."}, "notes": ["Sites are numbered by element in the order of the structure's list, and are given only where an element's atoms differ by 0.05 e or more.", "A Bader charge is not an oxidation state: in a salt it's usually smaller, and in an alloy it also counts how the atoms share the space.", "Our own script averages the atoms' charges, and gives any maximum of the density on a bond between two like atoms of a non-metal or metalloid to those atoms.", "The remaining notes are on the crystal's structure and ground state.", "r²SCAN leaves the 4f electron of trivalent Ce at the Fermi level, which can make an insulator a metal. A partly filled 4f shell has several states in r²SCAN, and a calculation can end in one that is up to 0.1 eV per atom above the lowest.", "r²SCAN puts Cu's and Ag's filled d levels too high, so such a compound's gap is typically 0.6 to 1.1 eV too narrow, and can close."], "caution": "The crystal's structure or ground state is in some doubt; see the notes after the results.", "values": {"mean_charges_e": {"Na": 0.88, "Ce": 1.88, "Cu": 0.46, "S": -1.14}, "charges_of_unlike_sites_e": {"S1": -1.11, "S2": -1.17}, "mean_basin_volumes_Å3": {"Na": 10.0, "Ce": 17.9, "Cu": 13.0, "S": 29.5}}, "structure": {"cell": {"a": 14.146, "b": 3.88, "c": 7.261, "beta": 114.24}, "sites": [["Na", "4i", 0.1347, 0, 0.5657], ["Ce", "2a", 0, 0, 0], ["Cu", "4i", 0.318, 0, 0.012], ["S", "4i", 0.2115, 0, 0.1949], ["S", "4i", 0.4862, 0, 0.2536]], "relaxed_in": "r²SCAN", "starting_structure": "a calculated one from the Alexandria database"}, "ground_state": {"method": "r²SCAN", "program": "our DFT code", "energy_above_hull_meV_per_atom": 1, "magnetic_order": "none"}, "notes_on_the_results": {"notes": ["The remaining notes are on the crystal's structure and ground state.", "Its Ce comes out tetravalent, with no moment, which is doubtful in a compound without N, O, F or Cl: in our tests Ce was trivalent in all 30 such compounds that had a gap and a measured structure, though most of their formulas ask for that. So the real crystal, if it exists, may have moments on Ce, and then a narrower gap or none, whatever the method's usual error."]}, "run_times": {"this_property": ["Our DFT code, r²SCAN single point with Bader charges (9 atoms, 200 k-points): 58 s on 4 vCPUs (Intel Xeon)."]}}